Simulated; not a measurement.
{"formula": "Cu2PtO5", "space_group": "C2/c", "property": "surface energy and work function", "of": {"face": "(1 0 0)", "termination": "O, with Cu at 0.57 Å beneath it as cut"}, "method": {"name": "r²SCAN on a slab", "program": "dft", "known_error": "In our r²SCAN tests on four faces of Fe and Ni, work functions were 0.25 to 1.0 eV too low, and Fe's mean surface energy matched measurement; other magnets' are untested."}, "notes": ["The slab was started in the crystal's magnetic order, and no other was tried at the face.", "The surface stress is rough: in our test on one face of a metal, it went from 0.8 to 1.9 N/m with the mesh and the thickness.", "The moments are sizes, for each element's outermost atoms, however deep those lie. Each is within a sphere whose radius is about 0.4 of its atom's shortest bond, so a change in that bond at the face changes the value by that alone.", "The cut breaks 11.1 Cu–O (1.88 to 1.90 Å) bonds per nm², for the two new faces together.", "The slab is bare and stoichiometric. A learned potential (PET-OMat) chose its cut and starting positions, from which r²SCAN relaxed it. A reconstruction may have been missed, and no other thickness was tried.", "The values leave out spin–orbit coupling.", "The remaining notes are on the crystal's structure and ground state.", "Without a U, r²SCAN can turn an insulating oxide or halide with moments into a metal.", "r²SCAN can give a metal moments that are too large, or that the real one lacks, and can choose the wrong order."], "caution": "The crystal's structure or ground state is in some doubt; see the notes after the results.", "values": {"surface_energy_J_per_m2": 0.84, "work_function_eV": 6.41, "tensile_surface_stress_averaged_over_directions_N_per_m": 2.7, "outer_atoms_move_out_from_slab_middle_A": {"O": -0.08}, "moment_within_spheres_of_topmost_atoms_μB": {"O": 0.38, "Cu": {"least": 0.08, "greatest": 0.54}}, "their_moment_within_spheres_in_the_crystal_μB": {"O": {"least": 0.04, "greatest": 0.4}, "Cu": 0.82}}, "structure": {"cell": {"a": 9.697, "b": 5.147, "c": 7.021, "beta": 110.79}, "sites": [["Cu", "8f", 0.1289, 0.4857, 0.2191], ["Pt", "4a", 0, 0, 0], ["O", "4e", 0, 0.8087, 0.25], ["O", "8f", 0.0822, 0.3405, 0.4496], ["O", "8f", 0.1921, 0.1616, 0.1428]], "relaxed_in": "r²SCAN", "starting_structure": "a calculated one from the Alexandria database", "slab": {"atoms": 96, "thickness_A": 13.6, "surface_cell": {"a": 7.02, "b": 10.29, "gamma": 90.0}}}, "ground_state": {"method": "r²SCAN", "program": "dft", "energy_above_hull_meV_per_atom": 65, "magnetic_order": "antiferromagnetic"}, "notes_on_the_results": {"notes": ["The remaining notes are on the crystal's structure and ground state.", "In its magnetic order, a distortion strains the crystal by up to 0.3% and shifts atoms by up to 0.04 Å, which is averaged out in the structure that is given."]}, "run_times": {"this_property": ["The learned potential PET-OMat, first guess at the structure, which DFT may not use (32 atoms): 12 s on 4 vCPUs (AMD EPYC).", "The learned potential PET-OMat, screening and relaxations of candidate slabs, 6 runs: from 11 s (at most 96 atoms) to 6.6 min (at most 130 atoms, 8 faces) on 16 vCPUs, summing to 21 min.", "r²SCAN relaxation in a fixed cell, 2 runs (spin-polarised, cell with vacuum): 13 min (96 atoms, 24 k-points, 7 steps) and 28 min (64 atoms, 28 k-points, 16 steps) on 16 vCPUs (Intel Xeon).", "r²SCAN relaxation in a fixed cell (128 atoms, 16 k-points, spin-polarised, cell with vacuum, 9 steps): 18 min on 32 vCPUs (Intel Xeon).", "r²SCAN single point, 6 runs (spin-polarised): from 5.0 min (32 atoms, 690 k-points) to 37 min (128 atoms, 30 k-points, cell with vacuum) on 16 vCPUs (Intel Xeon), summing to 74 min.", "r²SCAN single point with band energies (64 atoms, 60 k-points, bands at 22 k-points, spin-polarised, cell with vacuum): 10 min on 16 vCPUs (Intel Xeon).", "Together these used 49 vCPU-hours.", "These runs were for 3 cuts of its faces together."]}}